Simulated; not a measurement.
{"formula": "NdEr3S6", "space_group": "P2_1/m", "property": "elastic stiffness", "method": {"name": "r²SCAN, from the stresses under strains of about 1% with the atoms relaxed, at 0 K", "program": "our DFT code", "known_error": "In our tests of r²SCAN on semiconductors and insulators without moments, the bulk modulus was typically 6% from the measured one (167 crystals), and the shear modulus 4%, mostly too high (57)."}, "notes": ["The constants are the independent ones, in Voigt's notation, with x along a and y in the plane of a and b.", "The first three moduli are a polycrystal's, as Hill's means of Reuss's and Voigt's bounds, and they give the sound speeds and the Debye temperature. The hydrostatic bulk modulus is a single crystal's, in the limit of zero pressure. The minimum conductivity is Cahill's estimate of what vibrations alone would carry in the same solid fully disordered, at high temperature, and isn't the crystal's.", "An elastically stable crystal can still have unstable vibrations.", "With 4f held in the core, any softening from those electrons' order or their response to a strain is left out. In our tests on 19 such crystals of trivalent lanthanides, eight of them elements, the bulk modulus was typically 4% from the measured one.", "The remaining notes are on the crystal's structure and ground state.", "Nd and Er are calculated as trivalent, with their 4f electrons held in the core, so those moments and levels are left out. Their PAW files are pslibrary's, regenerated with an added f projector that was set by agreement with VASP.", "The gap in r²SCAN is typically 20 to 30% too narrow, by our tests."], "structure": {"cell": {"a": 10.992, "b": 3.952, "c": 11.262, "beta": 108.85}, "sites": [["Nd", "2e", 0.0492, 0.25, 0.1952], ["Er", "2e", 0.1614, 0.25, 0.5868], ["Er", "2e", 0.4412, 0.25, 0.3328], ["Er", "2e", 0.6801, 0.25, 0.0019], ["S", "2e", 0.1186, 0.25, 0.9635], ["S", "2e", 0.3944, 0.25, 0.5584], ["S", "2e", 0.4777, 0.25, 0.1117], ["S", "2e", 0.7343, 0.25, 0.7719], ["S", "2e", 0.8027, 0.25, 0.2513], ["S", "2e", 0.9182, 0.25, 0.5932]], "relaxed_in": "r²SCAN", "starting_structure": "a calculated one from the Materials Project"}, "values": {"bulk_modulus_GPa": 79.8, "shear_modulus_GPa": 38.4, "young_modulus_GPa": 99.4, "poisson_ratio": 0.29, "elastically_stable": true, "elastic_constants_GPa": {"C11": 133, "C12": 39.4, "C13": 58.4, "C22": 141, "C23": 53.7, "C33": 145, "C44": 41.0, "C55": 38.8, "C66": 27.7, "C15": 0.5, "C25": -1.0, "C35": -9.6, "C46": -0.3}, "density_g_per_cm3": 6.01, "hydrostatic_bulk_modulus_GPa": 79.4, "bulk_modulus_bounds_GPa": [79.4, 80.2], "shear_modulus_bounds_GPa": [37.6, 39.3], "universal_anisotropy_index": 0.24, "bulk_over_shear_modulus": 2.08, "young_moduli_along_x_y_z_GPa": [107, 118, 106], "linear_compressibilities_along_x_y_z_per_TPa": [4.68, 4.5, 3.41], "longitudinal_sound_speed_km_per_s": 4.67, "transverse_sound_speed_km_per_s": 2.53, "mean_sound_speed_km_per_s": 2.82, "debye_temperature_K": 295, "minimum_lattice_thermal_conductivity_W_per_m_K": 0.67}, "ground_state": {"method": "r²SCAN", "program": "our DFT code", "energy_above_hull_meV_per_atom": 0, "magnetic_order_without_4f_moments": "none"}, "run_times": {"this_property": ["Our DFT code, r²SCAN relaxation in a fixed cell for the elastic constants, 9 runs (20 atoms, 48 k-points): from 17 s (3 steps) to 36 s (5 steps) on 16 vCPUs (AMD EPYC), summing to 4.0 min."]}}